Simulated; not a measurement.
{"formula": "ZnSc2S4", "space_group": "Fd-3m", "property": "relaxed structure and ground state", "method": {"name": "PBE", "program": "VASP 6.6.1", "in_general": "The crystal is relaxed with density functional theory in VASP, a plane-wave PAW code, using PBE, a GGA functional, with spin. DFT starts from a learned potential's guess (PET-MAD or PET-OMat) where that lies near the starting structure, and from the starting structure too where the guess goes far. A few collinear magnetic orders are tried wherever a moment survives, and the relaxation keeps the starting symmetry unless such an order lowers it. All this is at 0 K, for perfectly ordered crystals, without zero-point energy, spin–orbit coupling, a Hubbard U or long-range dispersion forces. VASP gives the energies, forces and stresses, and our own optimiser moves the atoms and the cell, with the stress corrected for the finite cutoff."}, "values": {"volume_Å3_per_atom": 20.92, "density_g_per_cm3": 3.21, "formation_energy_eV_per_atom": -1.604, "band_gap_eV": 0.57, "least_direct_gap_eV": 0.57, "magnetic_order": "none"}, "structure": {"origin_choice": 2, "cell": {"a": 10.543}, "sites": [["Zn", "8a", 0.125, 0.125, 0.125], ["Sc", "16d", 0.5, 0.5, 0.5], ["S", "32e", 0.255, 0.255, 0.255]], "relaxed_in": "PBE", "starting_structure": "a calculated one from the Materials Project", "before_relaxation": {"space_group": "Fd-3m", "origin_choice": 2, "cell": {"a": 10.5}, "sites": [["Zn", "8a", 0.125, 0.125, 0.125], ["Sc", "16d", 0.5, 0.5, 0.5], ["S", "32e", 0.2544, 0.2544, 0.2544]]}}, "notes_on_the_results": {"notes": ["Relaxed ZnSc₂S₄: space group Fd-3m, 14 atoms in the primitive cell, 20.92 Å³ per atom, 3.21 g/cm³", "Neighbours: Zn has 4 S at 2.37 Å [ZnS₄ tetrahedron]. Sc has 6 S at 2.58 Å [ScS₆ octahedron]. S has 1 Zn at 2.37 Å and 3 Sc at 2.58 Å. The shortest Sc–Sc distance is 3.73 Å.", "Formation energy: −1.604 eV per atom, from hcp Zn (space group P6_3/mmc), hcp Sc (space group P6_3/mmc) and orthorhombic S₈ (space group Fddd).", "Magnetism: no moments survive from a start with parallel spins.", "Band gap (PBE): 0.57 eV, direct, at Γ."]}, "run_times": {"this_calculation": ["VASP, PBE single point, 2 runs (14 atoms): 51 s (16 k-points, spin-polarised, light settings) and 71 s (4×4×4 k-mesh) on 16 vCPUs (AMD EPYC).", "The learned potential PET-OMat, finite-difference Hessian to precondition DFT's relaxation (14 atoms): 8 s on 4 vCPUs (Intel Xeon).", "VASP, PBE relaxation (14 atoms, 4×4×4 k-mesh, 2 steps): 1.9 min on 16 vCPUs (AMD EPYC).", "VASP, PBE single point with band energies (14 atoms, 4×4×4 k-mesh, bands at 34 k-points): 5.8 min on 16 vCPUs (Intel Xeon).", "Together these used 2.6 vCPU-hours."]}}